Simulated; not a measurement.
{"formula": "Ca2ZrPt4Ga3", "space_group": "P-4m2", "property": "Bader charges", "method": {"name": "r²SCAN, with Bader's analysis of the density", "program": "our DFT code", "known_error": "In our tests on over 100 crystals, our DFT code's and VASP's mean charges of an element differed by 0.01 e in the median, and by about 0.3 e at most, in perchlorates, where our DFT code's match a calculation with all the electrons."}, "notes": ["Sites are numbered by element in the order of the structure's list, and are given only where an element's atoms differ by 0.05 e or more.", "A Bader charge is not an oxidation state: in a salt it's usually smaller, and in an alloy it also counts how the atoms share the space.", "Our own script averages the atoms' charges, and gives any maximum of the density on a bond between two like atoms of a non-metal or metalloid to those atoms.", "Electrons between the atoms, as in an electride, count as an atom's unless the density has a maximum there.", "The values leave out spin–orbit coupling."], "structure": {"cell": {"a": 4.153, "c": 11.232}, "sites": [["Ca", "2g", 0, 0.5, 0.2644], ["Zr", "1a", 0, 0, 0], ["Pt", "1c", 0.5, 0.5, 0.5], ["Pt", "1d", 0, 0, 0.5], ["Pt", "2g", 0, 0.5, 0.8495], ["Ga", "1b", 0.5, 0.5, 0], ["Ga", "2g", 0, 0.5, 0.6287]], "relaxed_in": "r²SCAN", "starting_structure": "a calculated one from the Alexandria database"}, "values": {"mean_charges_e": {"Ca": 1.44, "Zr": 1.62, "Pt": -1.35, "Ga": 0.3}, "charges_of_unlike_sites_e": {"Pt1": -0.9, "Pt2": -0.93, "Pt3": -1.78, "Ga1": 0.05, "Ga2": 0.42}, "mean_basin_volumes_Å3": {"Ca": 13.6, "Zr": 14.8, "Pt": 26.2, "Ga": 15.6}}, "ground_state": {"method": "r²SCAN", "program": "our DFT code", "energy_above_hull_meV_per_atom": 57, "magnetic_order": "none"}, "run_times": {"this_property": ["Our DFT code, r²SCAN single point with Bader charges (10 atoms, 432 k-points): 46 s on 4 vCPUs (AMD EPYC)."]}}